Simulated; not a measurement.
{"step": "Hf(CH3O)(MeCp)2(CH2)* → Hf(CH3O)(MeCp)2* + CH2*", "abbreviations": {"MeCp": "methylcyclopentadienyl, C6H7"}, "face": "HfN(100)", "about": "Part of a network of reactions for the thermal atomic layer deposition of HfN on itself. The slab was cut from the crystal at rev-vdW-DF2's lattice (a = 4.529 Å), and is 6.9 Å thick, with its lowest 50% of atoms held and Hf and N outermost. In rev-vdW-DF2 it had the lowest surface energy of 6 endings with the film's own formula, of 6 low-index faces that aren't polar, each in its smallest cell. In rev-vdW-DF2's tests of this slab with Cl, CO and an adatom, a finer k-mesh than the energies' moved an energy of adsorption by up to 0.02 eV (1.1%), a wider cell (where the site was the same) by 0.01 eV (0.6%), and more held layers by 0.07 eV (3.0%), where the percentages are of those energies' mean size. Its low work function can bring the program's warning of density in the vacuum, but 7.5 Å more vacuum moved the energies of NH₃, NH₂ and Br by at most 0.001 eV (0.1% of their binding). Vibrations are taken on a rigid slab, so by the reduced mass the stretch of a bond to one of its N, other than H's, can be a quarter or more too low.", "method": "Plane-wave PAW DFT in our DFT code. rev-vdW-DF2 made the structures and vibrations, from starts that learned potentials proposed, and r²SCAN+rVV10, optB88-vdW and RPBE are single points on those structures. optB88-vdW is close kin to rev-vdW-DF2, so their agreement shows little, and RPBE has no dispersion, so it binds large fragments too weakly. A star marks what is adsorbed. Each fragment is alone in its cell on a clean face, where a film that grows is crowded and rough. Energies are electronic, with no zero-point energy unless they say so. The slab is Hf60N60, with its lowest 60 atoms held, in a cell of 1.54 nm² by 27.5 Å, with a dipole correction. Its k-mesh is 2×2 shifted for structures and 3×3 shifted for energies, which are extrapolated from a Gaussian smearing of 0.2 eV. Each energy had a search for lower electronic states. rev-vdW-DF2's also tested for a magnet, and the other methods have spin only where it found one. Wavenumbers are with the slab held still, so by the reduced mass the stretch of a bond to one of its atoms is too low, by up to about half where that atom is much the lighter. Reactants and products are each at their lowest found, and apart, from runs that aren't among those timed here. Atoms count as bonded within 1.22 times the sum of their covalent radii plus 0.1 Å, and hollows of different stacking aren't told apart.", "search": "The learned potential PET-MAD began 18 scans and 40 guesses with the bonds half made, and refined the lowest, which it also tried at 24 other places. Another learned potential climbed from 32 copies of the lowest tops. DFT tried 2 of the lowest paths, and a lower one may exist. Moves between sites and conformers are taken to be faster than the step. One calculator jumped between all these structures, which is the likely cause of any warning on its trajectory's energy.", "known_errors": ["Against 15 barriers of small molecules on Ru, Rh, Ir and NiAl, derived from measurements (three are those of functionals that match molecular beams, one of them RPBE), the mean absolute error was 0.41 eV (46% of the mean size) in rev-vdW-DF2, 0.50 (55%) in r²SCAN+rVV10, 0.35 (39%) in optB88-vdW and 0.16 (18%) in RPBE. On average rev-vdW-DF2 put the 7 from the gas 0.56 eV (77%) too low, the 5 splittings on the surface 0.29 eV (31%) too low and the 3 recombinations 0.28 eV (22%) too high. In rev-vdW-DF2, 29 differences between them of over 0.2 eV (0.87 on average) were 58% off, and 86% had the right sign. So rev-vdW-DF2 missed our pass mark (0.2 eV and 25%, with differences under 50% off and 85% right in sign). RPBE met it. Trends between faces are barely tested. No measured case had a halogen, a precursor or a large ligand, or was on Mo or a silicide.", "In all 26 whole reactions that were checked against tabulated enthalpies (of metal halides, carbonyls and RuO₄), all four methods put the way from the gaseous precursor to the film too far uphill, by a mean 1.6 to 1.9 eV a molecule (47% to 57% of the mean size). Their spread doesn't show this error, and how it's shared among the steps is unknown.", "A random 162 steps were searched again on PET-MAD alone, about three times as hard and from another seed. In rev-vdW-DF2 its top was over 0.1 eV lower (about 14% of a typical barrier) in 24, and that much higher in 11. Only 10 of the lower ones were converged saddles that lead to the products, and those were at most 0.5 eV lower.", "As a test of the program alone, VASP made r²SCAN+rVV10 single points on the same structures for 1099 steps of smaller fragments without spin. Its barriers differed from our DFT code's by a mean 0.004 eV (0.6% of their mean size), and by at most 0.03."], "outcome": "On the lowest proposed path DFT couldn't converge this step's saddle, so the barrier is only an estimate, which may be too high or too low. The top is no stationary point: DFT relaxed it with its reacting coordinates held where PET-MAD's path was highest, and with springs on any other bond within the adsorbate that was about to part. ", "reaction_energy_eV": {"r²SCAN+rVV10": 0.35, "optB88-vdW": 0.51, "RPBE": 0.73, "signs": "agree"}, "in_rev-vdW-DF2": {"apart": {"Hf(CH3O)(MeCp)2(CH2)*": "C to 1 Hf; O to 1 Hf", "Hf(CH3O)(MeCp)2*": "Hf to 4 Hf and 1 N; C to 1 Hf (×2); H to 1 Hf (×2); O to 1 Hf", "CH2*": "C to 2 Hf"}, "at_the_top": {"bonds_to_the_slab_Å": {"Hf1–Hf(s)": [3.3, 3.65], "C2–Hf(s)": [2.09], "H17–Hf(s)": [2.34], "O35–Hf(s)": [2.23]}, "own_bonds_Å": {"Hf1–C9": 2.54, "C5–C9": 1.5, "Hf1–C10": 2.46, "C9–C10": 1.43, "Hf1–C12": 2.51, "C10–C12": 1.43, "Hf1–C14": 2.54, "C12–C14": 1.41, "Hf1–C16": 2.54, "C9–C16": 1.42, "C14–C16": 1.42, "Hf1–C22": 2.6, "C18–C22": 1.5, "Hf1–C23": 2.49, "C22–C23": 1.42, "Hf1–C25": 2.46, "C23–C25": 1.43, "Hf1–C27": 2.49, "C25–C27": 1.42, "Hf1–C29": 2.57, "C22–C29": 1.41, "C27–C29": 1.43, "Hf1–O35": 2.12, "C31–O35": 1.43}, "bader_charge_e": -1.37, "bader_charges_e": {"Hf1": 1.58, "C2": -0.8, "C5": -0.01, "C9": -0.12, "C10": -0.19, "C12": -0.13, "C14": -0.14, "C16": -0.15, "C18": 0.04, "C22": -0.1, "C23": -0.17, "C25": -0.16, "C27": -0.21, "C29": -0.17, "C31": 0.47, "O35": -1.22}, "work_function_eV": {"clean": 2.87, "with_it": 2.78}, "d_band_centre_of_the_bonded_atoms_when_clean_eV": 1.44, "largest_move_of_a_slab_atom_Å": 0.43, "wavenumbers_cm-1": "29 40 51 61 67 92 102 107 112 124 134 148 151 160 171 198 204 205 219 240 244 251 269 276 294 320 327 341 346 365 416 553 574 580 587 590 607 612 627 667 704 732 769 795 812 829 832 841 887 903 943 946 964 993 1010 1011 1024 1026 1029 1036 1068 1075 1129 1133 1194 1222 1224 1232 1287 1323 1345 1360 1364 1369 1390 1394 1401 1403 1419 1423 1433 1449 1453 1461 1492 1495 2803 2889 2919 2922 2929 2948 2976 2979 2989 3008 3017 3058 3058 3088 3103 3116 3125 3145 3148"}}, "notes": ["Whatever has over nine atoms other than H is in a wider cell than the rest. Each energy is taken against its own cell's clean slab."], "run_times": ["a search for a fragment's poses with the learned potential PET-MAD (155 atoms): 1,832 s on 16 vCPUs (AMD EPYC).", "a search for a step's saddles with the learned potential PET-MAD (155 atoms): 5,566 s on 16 vCPUs (Intel Xeon).", "rev-vdW-DF2 search for a saddle and its ends in our DFT code, with the learned potential PET-MAD choosing the steps, 2 runs (155 atoms): 7,893 to 11,985 s each on 16 vCPUs (AMD EPYC, Intel Xeon).", "rev-vdW-DF2 relaxation of a slab in our DFT code (120 atoms): 125 s on 16 vCPUs (AMD EPYC).", "a run of our DFT code that needed more memory, 2 runs (120 to 155 atoms): 309 to 345 s each on 16 vCPUs (AMD EPYC).", "rev-vdW-DF2 single point on a slab in our DFT code, with a search for lower electronic states, 2 runs (120 to 155 atoms): 644 to 1,102 s each on 32 vCPUs (AMD EPYC, Intel Xeon).", "r²SCAN+rVV10 single point on a slab in our DFT code, with a search for lower electronic states, 2 runs (120 to 155 atoms): 960 to 994 s each on 16 vCPUs (Intel Xeon).", "optB88-vdW single point on a slab in our DFT code, with a search for lower electronic states, 2 runs (120 to 155 atoms): 323 to 333 s each on 16 vCPUs (AMD EPYC, Intel Xeon).", "RPBE single point on a slab in our DFT code, with a search for lower electronic states, 2 runs (120 to 155 atoms): 226 to 244 s each on 16 vCPUs (Intel Xeon).", "rev-vdW-DF2 single point on a slab in our DFT code, with a search for lower electronic states (120 atoms): 122 s on 16 vCPUs (AMD EPYC).", "searches for saddles and their ends with a learned potential, and not DFT (155 atoms): 27 s on one shared H100.", "rev-vdW-DF2 force constants of an adsorbate by finite differences in our DFT code, 6 runs (155 atoms): 1,390 to 2,160 s each on 16 vCPUs (AMD EPYC, Intel Xeon)."]}